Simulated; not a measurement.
{"material": "amorphous Sm₀.₉Sr₀.₁O₀.₈₈N₀.₃₈ on GaN", "family": "amorphous insulators on GaN and silicon carbide", "design": {"channel": "GaN", "host": "Sm", "guest": "Sr", "share": 0.1, "nitrogen": 0.3}, "what": "band alignment of amorphous Sm₀.₉Sr₀.₁O₀.₈₈N₀.₃₈ on GaN(0001)", "method": "The line-up is the mean of the stacks that pass their tests, in r²SCAN, and the insulator's edges are the median of 5 vibrating cells in dielectric-dependent PBE0. All were quenched with the learned potential PET-MAD. The channel's edges are HSE06's, with spin–orbit coupling. The code is our DFT code, but for the channel's lattice and spin–orbit shift and the permittivity, which are VASP's. The interfaces are abrupt, with no interlayer. A stack has a gap if r²SCAN gives it over 0.3 eV at its one k-point. The others are averaged in, and the barriers are unsound if they are the majority. VASP is version 6.6.1, in our patched build r9 for the channel, and its unpatched build for the permittivity. Stacks and cells of the glass are tested by their structures, with limits of our own, and those that fail are left out of the means. A stack fails if no chain of bonds leads through its insulator, if it holds a molecule of N₂, or if it partly crystallised. A cell of the glass fails for either of the last two reasons, and also counts as partly crystallised if neighbouring cations' bond-order vectors q₆ overlap by over 0.5 on average. One with a bond between two anions is also run in r²SCAN on 2×2×2 k-points, and fails unless it has a gap of at least 0.5 eV there. Any that fail several tests are counted under only one. The method's own check against measurements was made without these tests. Here fewer than three stacks passed, which is too few for a mean. In 1 of the 5 cells of the glass that count, the relaxation stopped with a force of over 0.1 eV/Å left. The largest is 0.21 eV/Å. The optical permittivity is from r²SCAN in VASP.", "check_against_measurements": {"summary": "Barriers for holes were compared with 18 photoemission values from three groups, mostly of simple oxides on GaN. A change of insulator within one group's values was 0.63 eV off, against 1.03 eV for predicting no change, but among the metal oxides alone it was hardly better than predicting no change. Barriers for electrons failed the same check (1.6 eV off, no better than no change), and oxynitrides, the interface's own dipole and the other properties are unchecked.", "properties": {"barrier for holes": {"bar": "missed, with an error in a change of 0.63 eV, where 0.5 was allowed and predicting no change gives 1.03", "least_change_taken_as_resolved": "0.65 eV"}}, "failed": {"barrier for electrons": "an error in a change of 1.63 eV, against a bar of 0.50 and 1.60 for predicting no change"}}, "known_limit": "Against 12 measured cases on GaN and SiC, ten of this method's conduction edges were within about 0.8 eV, as often high as low. MgO's was about 3 eV too low, and that of an oxide of Al and Ti 1.5 eV too high. So a change in the barrier for electrons between insulators was no better than predicting none. Where our DFT code holds a lanthanide's 4f shell in the core, it uses pslibrary's PAW files with an added f projector. That projector was set by agreement with VASP, so a repeat in VASP isn't wholly independent.", "caveats": ["The learned potential treated Sm as Y. DFT has Sm with its 4f shell in the core, so the edges leave out any 4f levels.", "By our own rule, a cell is partly crystallised if its cations' strongest Bragg peak is over half a perfect crystal's. Glassy ones have 0.15 to 0.4 of it, and some lie between.", "The hybrid's gaps of these glasses can miss those of real films by about 2 eV either way. Silica's is 9.9 eV against a measured 8.9 (Afanas'ev and Stesmans, 2000), and MgO's barriers on GaN are 2.3 eV for holes and 0.1 for electrons, against a measured 1.2 and 2.8 (Supardan and colleagues, 2019)."], "percent_of_stacks_with_a_gap": null, "channel_gap_ev": 3.154, "values": {"electron_barrier_ev": null, "hole_barrier_ev": null, "insulator_gap_ev": 3.231, "density_g_cm3": 6.49, "optical_permittivity": 4.654}, "standard_errors_of_sampling": {"electron_barrier_ev": null, "hole_barrier_ev": null, "insulator_gap_ev": 0.151, "density_g_cm3": 0.03, "optical_permittivity": 0.042}, "tests_of_the_structures": {"stacks": {"calculated": 10, "passed": 2, "partly_crystallised": 8}, "cells_of_the_glass": {"calculated": 6, "passed": 5, "partly_crystallised": 1}}, "definitions": "The barrier for holes is the channel's valence edge less the insulator's, and that for electrons is the insulator's conduction edge less the channel's. By our own rule, the glass's valence edge passes over one filled level for every 20 anions, which in oxides usually puts it 0.2 to 0.7 eV under the highest, and with nitrogen can put it further. Its conduction edge passes over up to as many empty levels that are spread over fewer than ten atoms.", "notes_on_the_results": {"why_null": "Values of percent_of_stacks_with_a_gap, electron_barrier_ev and hole_barrier_ev that aren't known to be sound are left out."}, "run_times": ["r²SCAN and HSE06 on the channel's crystal in our DFT code (4 atoms): 11 s on 16 vCPUs (Intel Xeon).", "melt, quench and vibrations of the glass with PET-MAD, 6 runs (95 atoms): 736 to 1,253 s each on 4 vCPUs (AMD EPYC, Intel Xeon).", "r²SCAN relaxation of the glass in our DFT code, 6 runs (95 atoms): 220 to 1,102 s each on 16 vCPUs (Intel Xeon).", "levels of the glass in our DFT code, once with HSE06 and twice with dielectric-dependent PBE0, 6 runs (95 atoms): 333 to 635 s each on 16 vCPUs (Intel Xeon).", "melt and quench of the insulator on the channel with PET-MAD, 10 runs (282 atoms): 790 to 1,438 s each on 16 vCPUs (AMD EPYC, Intel Xeon).", "r²SCAN relaxation of the stack in our DFT code, 10 runs (372 atoms): 877 to 1,433 s each on 16 vCPUs (Intel Xeon)."]}